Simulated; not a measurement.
{"formula": "CsZnVP6O18", "space_group": "P1", "property": "orbital make-up of the electronic states", "method": {"name": "r²SCAN+U (U = 1 eV on V), with Löwdin's projections of the states", "program": "our DFT code", "known_error": "In our tests on eleven compounds of Cr to Ni, VASP's U, which acts on other orbitals than our DFT code's, gave the d states 1 to 9 points more of the valence edge, in one made the lowest empty state another band's, and moved the d states' centre up by up to 0.4 eV and the anion's p down by up to 0.6 in the five where those were compared, while another choice of orbitals often changes a share by 10 to 60% of itself."}, "notes": ["Our DFT code projects the states on free atoms' orbitals, made orthogonal by Löwdin's method, and our own script averages over energy, so counts and shares are approximate.", "A shell's centre is the mean energy of the middle 80% of its filled states, over all its element's atoms, and its marks are the means around their 10% and 90% points. Its count includes its share of the bonds, so a formally empty shell has one too.", "In our tests against measurement (in arXiv:1505.05245 and arXiv:2007.11150), r²SCAN put the d states of Zn and Cd 1.6 to 3.2 eV too high.", "Energies are from the valence-band top, and states are counted down to −12 eV, or −17 for Cs 5p and Zn 3d. A shell may have gaps between its marks, so its centre is a mean and needn't be a level. Weight in a distant band can pull a mark far out, and the centre too.", "The U lowers the filled states of the shell that it acts on and raises the empty ones, so these figures depend on its size.", "The shares of the highest filled and the lowest empty state are means over any states that are degenerate with them. Those within 0.3 eV can differ, since a flatter band nearby can outweigh that state.", "The rest of the states lies in shells that aren't named, such as most elements' outer s, or in no orbital, as between the atoms. Most metals' empty p shells aren't projected on, so their neighbours' counts and shares take in part of that weight.", "The empty d shell of Cs isn't projected on, so the other atoms' shares take in part of that weight.", "These states are calculated without spin–orbit coupling, which would split Cs 5p.", "The remaining notes are on the crystal's structure and ground state.", "In our tests on oxides, the gap in r²SCAN with a U missed measured ones by 0.5 eV on average, and was about as often too wide as too narrow.", "r²SCAN+U can choose the wrong magnetic order, or give one to a crystal that really has none."], "caution": "Some of these results are doubtful; see the notes after them.", "values": {"filled_shells": {"Cs 5p": {"electrons_per_atom": 6.0, "centre_eV": -7.1, "lower_mark_eV": -7.3, "upper_mark_eV": -6.4}, "Zn 3d": {"electrons_per_atom": 10.0, "centre_eV": -4.09, "lower_mark_eV": -5.9, "upper_mark_eV": -2.0}, "V 3d": {"electrons_per_atom": 3.0, "centre_eV": -2.15, "lower_mark_eV": -6.9, "upper_mark_eV": 0.0}, "P 3p": {"electrons_per_atom": 1.0, "centre_eV": -6.66, "lower_mark_eV": -10.0, "upper_mark_eV": -3.0}, "O 2p": {"electrons_per_atom": 4.8, "centre_eV": -4.33, "lower_mark_eV": -7.8, "upper_mark_eV": -2.0}}, "shares_within_0.3_eV_of_the_valence_band_top_percent": {"V 3d": 75, "O 2p": 21, "P 3p": 1, "the rest": 2}, "shares_within_0.3_eV_of_the_conduction_band_bottom_percent": {"V 3d": 87, "O 2p": 10, "P 3p": 1, "the rest": 2}, "shares_of_the_highest_filled_state_percent": {"V 3d": 72, "O 2p": 24, "P 3p": 1, "the rest": 2}, "shares_of_the_lowest_empty_state_percent": {"V 3d": 87, "O 2p": 9, "P 3p": 1, "the rest": 2}, "other_spins_edge_below_the_valence_band_top_eV": 1.18, "other_spins_edge_above_the_conduction_band_bottom_eV": 1.26, "top_and_bottom_have_opposite_spins": false}, "structure": {"cell": {"a": 6.338, "b": 8.385, "c": 8.45, "alpha": 104.52, "beta": 106.38, "gamma": 101.29}, "sites": [["Cs", "1a", -0.034, 0.0062, 0.0013], ["Zn", "1a", 0.436, 0.8234, 0.2534], ["V", "1a", 0.475, 0.281, 0.8276], ["P", "1a", 0.3359, 0.6424, 0.8442], ["P", "1a", 0.3663, 0.8751, 0.6307], ["P", "1a", 0.5403, 0.2319, 0.4459], ["P", "1a", 0.5681, 0.4656, 0.2325], ["P", "1a", 0.9589, 0.3295, 0.7469], ["P", "1a", 0.9471, 0.776, 0.3238], ["O", "1a", 0.0739, 0.5221, 0.764], ["O", "1a", 0.1034, 0.8512, 0.5278], ["O", "1a", 0.0927, 0.7675, 0.2139], ["O", "1a", 0.1366, 0.2365, 0.7808], ["O", "1a", 0.3556, 0.7039, 0.6837], ["O", "1a", 0.4414, 0.0281, 0.7927], ["O", "1a", 0.399, 0.5633, 0.2012], ["O", "1a", 0.3584, 0.7928, -0.0098], ["O", "1a", 0.4178, 0.2477, 0.5748], ["O", "1a", 0.4464, 0.08, 0.2868], ["O", "1a", 0.4961, 0.5338, 0.8703], ["O", "1a", 0.5514, 0.3158, 0.0824], ["O", "1a", 0.5106, 0.8741, 0.5202], ["O", "1a", 0.5551, 0.4019, 0.3936], ["O", "1a", 0.8114, 0.3264, 0.8567], ["O", "1a", 0.7775, 0.8743, 0.2925], ["O", "1a", 0.8267, 0.5844, 0.313], ["O", "1a", 0.8055, 0.2517, 0.5456]], "relaxed_in": "r²SCAN+U (U = 1 eV on V)", "starting_structure": "a calculated one from the Materials Project"}, "ground_state": {"method": "r²SCAN+U", "program": "our DFT code", "energy_above_hull_meV_per_atom": 0, "magnetic_order": "ferromagnetic", "kind_of_order_is_decided_in_this_method": false}, "notes_on_the_results": {"notes": ["What a shell has below the lowest energy that is counted, as in the 2s bands of N, O and F, is left out, so its count can be short. That limit may run through a band here, so the marks and centres of P 3p may depend on it.", "The highest energy at which Cs 5p holds most of the states is −7.10 eV, with no empty range between that and the next filled states.", "The remaining notes are on the crystal's structure and ground state.", "The magnetic order is undecided, since the lowest states are too close to rank with confidence.", "The electrons with a U may settle in several states, and this is the lowest that a search found in this cell."]}, "run_times": {"this_property": ["Our DFT code, r²SCAN+U single point with density of states (27 atoms, 80 k-points, 560-point k-mesh for the density of states, spin-polarised): 21 min on 16 vCPUs (AMD EPYC)."]}}